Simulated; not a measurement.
{"formula": "FeSb2S4", "space_group": "Pnma", "property": "relaxed structure and ground state", "method": {"name": "vdW-DF-cx", "program": "VASP 6.6.1", "in_general": "The crystal is relaxed with density functional theory in VASP, a plane-wave PAW code, using vdW-DF-cx, a nonlocal van der Waals functional, with spin. DFT starts from a learned potential's guess (PET-MAD or PET-OMat) where that lies near the starting structure, and from the starting structure too where the guess goes far. A few collinear magnetic orders are tried wherever a moment survives, and the relaxation keeps the starting symmetry unless such an order lowers it. All this is at 0 K, for perfectly ordered crystals, without zero-point energy, spin–orbit coupling or a Hubbard U. VASP gives the energies, forces and stresses, and our own optimiser moves the atoms and the cell, with the stress corrected for the finite cutoff."}, "values": {"volume_Å3_per_atom": 19.16, "density_g_per_cm3": 5.29, "formation_energy_eV_per_atom": -0.319, "band_gap_eV": 0.14, "least_direct_gap_eV": 0.48, "magnetic_order": "none"}, "structure": {"cell": {"a": 11.076, "b": 3.609, "c": 13.422}, "sites": [["Fe", "4c", 0.1669, 0.25, 0.1587], ["Sb", "4c", 0.0336, 0.25, 0.607], ["Sb", "4c", 0.3512, 0.25, 0.4151], ["S", "4c", 0.0951, 0.25, 0.3108], ["S", "4c", 0.2173, 0.25, 0.7167], ["S", "4c", 0.2678, 0.25, 0.0134], ["S", "4c", 0.4403, 0.25, 0.597]], "relaxed_in": "vdW-DF-cx", "starting_structure": "a measured one from the Crystallography Open Database", "before_relaxation": {"space_group": "Pnma", "cell": {"a": 11.401, "b": 3.758, "c": 14.148}, "sites": [["Fe", "4c", 0.1834, 0.25, 0.1652], ["Sb", "4c", 0.0388, 0.25, 0.6145], ["Sb", "4c", 0.3554, 0.25, 0.4371], ["S", "4c", 0.078, 0.25, 0.3158], ["S", "4c", 0.1955, 0.25, 0.7298], ["S", "4c", 0.2764, 0.25, 0.0055], ["S", "4c", 0.4506, 0.25, 0.5954]]}}, "measured": ["Measured at an unlisted temperature: a = 11.401 Å, b = 3.758 Å and c = 14.148 Å (Lemoine et al., Acta Crystallographica C, 1991; COD 9011372). The relaxed volume is 11.5% smaller. In the measured cell, the relaxed fractional coordinates put the farthest atom 0.32 Å from its measured place. One Fe atom's 6 nearest S in the measured crystal lie at a mean of 2.53 Å, and in the relaxed one the same atoms lie at a mean of 2.29 Å. One Sb atom's 3 nearest S in the measured crystal lie at a mean of 2.48 Å, and in the relaxed one the same atoms lie at a mean of 2.54 Å. Either the calculation or the measurement may be at fault, since published coordinates are often much less sure than the cell."], "notes_on_the_results": {"notes": ["Relaxed FeSb₂S₄: space group Pnma, 28 atoms in the primitive cell, 19.16 Å³ per atom, 5.29 g/cm³", "Neighbours: Fe has 6 S at 2.19 to 2.35 Å [FeS₆ octahedron, angles 78 to 103°]. Sb1 has 5 S (1 at 2.51, 2 at 2.55 and 2 at 3.11 Å) [SbS₃ trigonal pyramid; 1 more S at 3.36 Å]. Sb2 has 8 S at 2.59 to 3.31 Å. S1 has 1 Fe at 2.19 Å and 3 Sb (2 at 2.55 and 1 at 3.16 Å). S2 has 2 Fe at 2.35 Å and 3 Sb (1 at 2.51 and 2 at 3.31 Å). S3 has 1 Fe at 2.25 Å and 4 Sb (2 at 2.59 and 2 at 3.11 Å). S4 has 2 Fe at 2.31 Å (103° apart) and 3 Sb (1 at 2.63 and 2 at 2.94 Å). The shortest Sb–Sb distance is 3.47 Å, Fe–Fe 3.61 Å and Fe–Sb 3.63 Å.", "Formation energy: −0.319 eV per atom, from ferromagnetic bcc Fe (space group Im-3m), rhombohedral Sb (space group R-3m) and orthorhombic S₈ (space group Fddd).", "Magnetism: no moments.", "This is the lowest state found from 15 collinear starts. With each relaxed and with the full k-points, this state lies 378 meV per Fe below parallel spins.", "Band gap (vdW-DF-cx): 0.14 eV, indirect, from Γ to a point near k = (0.36, 0.46, 0). The least direct gap is 0.48 eV, at a point near k = (0, 0.06, 0). Here k is in the reciprocal axes of the conventional cell."]}, "run_times": {"this_calculation": ["The learned potential PET-OMat, first guess at the structure, which DFT may not use (28 atoms): 8 s on 4 vCPUs (Intel Xeon).", "VASP, vdW-DF-cx single point, 20 runs: from 4.5 min (28 atoms, 60 k-points, light settings) to 48 min (56 atoms, 24 k-points, spin-polarised, light settings) on 32 vCPUs, summing to 6.4 h.", "The learned potential PET-OMat, finite-difference Hessian to precondition DFT's relaxation, 5 runs: from 9 s (28 atoms) to 25 s (56 atoms) on 4 vCPUs, summing to 82 s.", "VASP, vdW-DF-cx relaxation, 5 runs: from 11 min (28 atoms, 20 k-points, 4 steps) to 7.3 h (56 atoms, 24 k-points, spin-polarised, 9 steps) on 32 vCPUs, summing to 11 h.", "VASP, vdW-DF-cx single point with band energies (28 atoms, 48 k-points, bands at 125 k-points): 64 min on 32 vCPUs (Intel Xeon).", "Together these used 578 vCPU-hours."]}}